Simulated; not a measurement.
{"formula": "RbK2In3Br6", "space_group": "C2/m", "property": "Bader charges", "method": {"name": "r²SCAN+rVV10, with Bader's analysis of the density", "program": "our DFT code", "known_error": "In our tests on over 100 crystals, our DFT code's and VASP's mean charges of an element differed by 0.01 e in the median, and by about 0.3 e at most, in perchlorates, where our DFT code's match a calculation with all the electrons."}, "notes": ["A Bader charge is not an oxidation state: in a salt it's usually smaller, and in an alloy it also counts how the atoms share the space.", "Our own script averages the atoms' charges, and gives any maximum of the density on a bond between two like atoms of a non-metal or metalloid to those atoms.", "The remaining notes are on the crystal's structure and ground state.", "The gap of a halide in r²SCAN+rVV10 is typically 25 to 35% too narrow, by our tests."], "values": {"mean_charges_e": {"Rb": 0.83, "K": 0.84, "In": 0.72, "Br": -0.78}, "mean_basin_volumes_Å3": {"Rb": 28.9, "K": 21.9, "In": 32.7, "Br": 43.9}}, "structure": {"cell": {"a": 20.391, "b": 4.663, "c": 9.387, "beta": 103.05}, "sites": [["Rb", "2a", 0, 0, 0], ["K", "4i", 0.3317, 0, 0.6602], ["In", "2c", 0, 0, 0.5], ["In", "4i", 0.3331, 0, 0.1664], ["Br", "4i", 0.1686, 0, 0.5864], ["Br", "4i", 0.1733, 0, 0.0967], ["Br", "4i", 0.4941, 0, 0.7408]], "relaxed_in": "r²SCAN+rVV10", "starting_structure": "a calculated one from the Alexandria database"}, "ground_state": {"method": "r²SCAN+rVV10", "program": "our DFT code", "energy_above_hull_meV_per_atom": 53, "magnetic_order": "none"}, "run_times": {"this_property": ["Our DFT code, r²SCAN+rVV10 single point with Bader charges (12 atoms, 96 k-points): 14 s on 16 vCPUs (Intel Xeon)."]}}